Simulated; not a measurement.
{"formula": "Cs2PoBr6", "space_group": "Fm-3m", "property": "Seebeck coefficient against doping and temperature", "of": {"carriers": "holes"}, "method": {"name": "Boltzmann equation at a constant relaxation time, on HSE06's bands with spin–orbit coupling, as our own script fitted them to its levels and r²SCAN's", "program": "The DFT code and BoltzTraP2 26.3.1", "known_error": "In our only tests with gaps over 1 eV in r²SCAN, on three oxides and TiCoSb, whose gaps reach 2.2 eV, it fell short of all 14 measured coefficients, typically by a third."}, "notes": ["BoltzTraP2 interpolated the bands from 59 k-points that symmetry leaves distinct, and misses further points near the edges by about 2 meV.", "Each mass is that of one parabolic band with as many holes and the same conductivity or Seebeck coefficient.", "While one sign of carrier conducts, the coefficient depends on how the relaxation time changes with energy, and not on its length. The second set of values has scattering in proportion to the density of states, which in doped crystals missed measurements by more, nearly always falling short, and sometimes had the wrong sign.", "The highest power factor is sought among the dopings of 10¹⁷ to 10²¹ per cm³ that give the coefficient the carriers' own sign, and leave the Fermi level within 0.5 eV of the gap.", "Doping only moves the Fermi level in the static crystal's bands, which is crude at 10²¹ per cm³. Phonon drag and polarons are left out, and whether the crystal can be so doped or so heated isn't calculated.", "The remaining notes are on the crystal's structure and ground state.", "Nearly all the compounds of Po from which the hull is built are copies of like elements' compounds, so a missing competing phase is likelier than usual.", "Without spin–orbit coupling, the gap in r²SCAN+rVV10 of a compound of Pb, Bi or Po can be far wider than the real one, as it is in PbTe and Bi₂Te₃.", "With spin–orbit coupling a gap in r²SCAN+rVV10 is usually too narrow, so it needn't be nearer the real one than the gap without."], "structure": {"cell": {"a": 10.953}, "sites": [["Cs", "8c", 0.25, 0.25, 0.25], ["Po", "4a", 0, 0, 0], ["Br", "24e", 0.2526, 0, 0]], "relaxed_in": "r²SCAN+rVV10", "starting_structure": "a calculated one from the Materials Cloud three-dimensional crystals database, as copied in the data set Massive Atomic Diversity"}, "values": {"net_doping_per_cm3": [1e+18, 1e+19, 1e+20, 1e+21], "seebeck_coefficient_microvolt_per_K": {"300 K": [706, 507, 308, 104], "600 K": [742, 544, 344, 138], "900 K": [758, 560, 361, 155]}, "seebeck_coefficient_with_scattering_by_density_of_states_microvolt_per_K": {"300 K": [720, 522, 323, 120], "600 K": [762, 563, 364, 160], "900 K": [777, 579, 380, 173]}, "conductivity_over_relaxation_time_1e18_per_ohm_m_s": {"300 K": [0.014, 0.14, 1.3, 13], "600 K": [0.012, 0.12, 1.2, 12], "900 K": [0.011, 0.11, 1.1, 10]}, "fermi_level_below_the_valence_band_top_eV": {"300 K": [-0.17, -0.11, -0.04, 0.04], "600 K": [-0.36, -0.24, -0.12, 0.03], "900 K": [-0.57, -0.39, -0.21, 0.0]}, "conductivity_mass_in_electron_masses": {"300 K": [2.1, 2.1, 2.1, 2.2], "600 K": [2.3, 2.3, 2.3, 2.4], "900 K": [2.5, 2.6, 2.6, 2.7]}, "seebeck_mass_in_electron_masses": {"300 K": [5.2, 5.2, 5.0, 3.8], "600 K": [3.4, 3.4, 3.4, 2.7], "900 K": [2.6, 2.6, 2.6, 2.1]}, "highest_power_factor_over_relaxation_time_1e10_W_per_m_K2_s": {"300 K": 18, "600 K": 25, "900 K": 26}, "doping_at_that_power_factor_per_cm3": {"300 K": 4e+20, "600 K": 6e+20, "900 K": 7e+20}, "seebeck_coefficient_at_that_power_factor_microvolt_per_K": {"300 K": 183, "600 K": 188, "900 K": 194}, "gap_of_these_bands_eV": 2.35}, "ground_state": {"method": "r²SCAN+rVV10", "program": "dft", "energy_above_hull_meV_per_atom": 0, "magnetic_order": "none"}, "notes_on_the_results": {"notes": ["The bands are r²SCAN's, corrected by a fit to HSE06's own levels at 39 k-points. Near the edges the fit misses a point that is left out of it by about 7 meV, on average.", "The bands have a gap of 2.35 eV, against a gap of 2.00 eV in r²SCAN with spin–orbit coupling.", "Within 0.3 eV of their top, the valence bands have maxima at W (one valley). Valleys with a barrier of under 15 meV between them count as one."]}, "run_times": {"this_property": ["r²SCAN single point, 2 runs (9 atoms): 5 s (3×3×3 k-mesh) and 5 s (5×5×5 k-mesh) on 4 vCPUs (AMD EPYC).", "r²SCAN single point with band energies, 2 runs (9 atoms, 3×3×3 k-mesh): 6 s (bands at 13 k-points) and 7 s (bands at 22 k-points) on 4 vCPUs (AMD EPYC).", "r²SCAN+SOC single point with band energies, 3 runs (9 atoms, 3×3×3 k-mesh): from 12 s (bands at 10 k-points) to 43 s (bands at 16 k-points) on 16 vCPUs, summing to 97 s.", "r²SCAN+SOC single point with band energies, 2 runs (9 atoms, 3×3×3 k-mesh): 42 s (bands at 3 k-points) and 61 s (bands at 7 k-points) on 4 vCPUs (Intel Xeon).", "Gaussian-process model of a hybrid's correction to the bands, 3 runs: 1 to 2 s each on 4 vCPUs (Intel Xeon), summing to 4 s.", "HSE06+SOC single point with band energies, 2 runs (9 atoms, 16 k-points, light settings): 6.4 min (bands at 16 k-points) and 15 min (bands at 20 k-points) on 16 vCPUs.", "BoltzTraP2, band interpolation and Boltzmann transport (9 atoms, 9 bands, 59 irreducible k-points): 5 s on 4 vCPUs (Intel Xeon).", "BoltzTraP2, band interpolation and search for valleys (9 atoms, 9 bands, 59 irreducible k-points): 2 s on 4 vCPUs (Intel Xeon).", "Together these used 6.3 vCPU-hours."]}}